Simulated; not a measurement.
{"title": "Selective deposition: a molecule's loss from a full layer of SiMe₃(NMe₂) [(dimethylamino)trimethylsilane] on amorphous HfO₂ with 6.7 OH per nm², by H₂ [hydrogen]", "notation": "A star marks what is bound to the surface. Where an atom or a bond is called the face's, it may be the layer's.", "scope": "Only a few sorts of loss were searched, and “the by-product” is whatever leaves the layer. No other isomer of what leaves was searched.", "series": [{"series": "Selective deposition: a molecule's loss from a layer of SiMe₃(NMe₂) [(dimethylamino)trimethylsilane] on each surface, by H₂ [hydrogen]", "what_changes": "the surface"}, {"series": "Selective deposition: a molecule's loss from a layer of each inhibitor on amorphous HfO₂ with 6.7 OH per nm², by H₂ [hydrogen]", "what_changes": "the inhibitor"}, {"series": "Selective deposition: a molecule's loss from a layer of SiMe₃(NMe₂) [(dimethylamino)trimethylsilane] on amorphous HfO₂ with 6.7 OH per nm², by each co-reactant", "what_changes": "the co-reactant"}], "method": {"slab": "The slab was cut from a glass that the learned potential PET-MAD-S 1.6 quenched from the melt, and that r²SCAN+rVV10 relaxed to zero stress. Its lower part is held, and carries three split water molecules. That potential placed the water, and annealed the slab, and r²SCAN+rVV10 then chose among several forms. It carries a layer of SiC₃H₉ from SiMe₃(NMe₂), held by Si–O bonds, in place of some of the face's H (SiMe₃(NMe₂) + H* → SiC₃H₉* + C₂H₇N), with 3 in the cell, or 2.5 per nm². Learned potentials proposed that packing, and it's full by our own criterion. For each sort of loss up to three molecules were tried, from the half that the potential finds better held (or the nearest pairs, for a disulfide), and the easiest is given. A weaker one may go sooner, and the last ones later. For this record DFT relaxed all but the 49 held atoms of the slab's 141 (Hf₂₈Si₃C₉H₃₈O₆₃), in a periodic cell of 11.05 by 10.82 Å at 92° (1.19 nm²) that is 32.5 Å high.", "dft": "Plane-wave PAW DFT, with a cutoff of 540 eV (around which the plane waves fade out), the Γ point alone, Gaussian smearing of 0.01 eV and a dipole correction. Each gas is one molecule in a box, at the same cutoff. Structures were converged on r²SCAN+rVV10's own forces, to 0.03 eV/Å unless a doubt says otherwise, by our optimiser, in which a learned potential only chooses the next point. Each energy is then a single point with a search for lower electronic states, magnetic ones included. The values in HSE06-D3(BJ), optB88-vdW, rev-vdW-DF2 and ωB97M-V are such single points on r²SCAN+rVV10's structures, and not those methods' own minima or saddles.", "search_for_poses": "The bound state is the lowest unreacted one that the searches for reactions met, so only places near the reacting sites were tried.", "search_for_reactions": "The sorts of reaction were chosen by rule, from the molecule's groups and the face's sites. Each was searched with the potential PET-MAD (PET-MAD-S 1.6, learned from r²SCAN without spin), with D3(BJ) added, from many docked starts at a few sites of each kind, by climbing from half-made bonds and by driving them. DFT followed the likeliest paths of the likeliest sorts, going by their tops and by how firmly their products are held. A product is its own path's, and a lower one may lie at another site. A saddle has a negative curvature in DFT, and was followed down on both sides. No barrier was searched for between the gas, the bound state and a path's own start. A lower path, or another reaction altogether, may exist.", "warnings": "The optimiser's points go through the program's interface for dynamics, which can warn of a trajectory's energy whenever the search jumps to an unrelated structure. A real change of electronic state at a given structure shows against its single point, and is then listed as a doubt.", "states": "All of these are r²SCAN+rVV10's, unless a key names another method. An atom's number is its place in the cell, and a bonded neighbour is any atom within about 1.3 times the sum of the covalent radii, which at a saddle can be a mere contact. Energies count from the surface before the step, with any arriving gas far away. An imaginary wavenumber is from DFT's curvature along a direction that the optimiser's model gave, so its size is a lower limit. A slab's gap and edges are those of the whole thin slab at its k-points, surface states and underside included, so they aren't the material's own. Where a molecule has no bound empty level, its LUMO is a state of its box. The dipole is the whole cell's, and is positive where its positive end is on top. Lists of vibrations hold the other atoms still, and so can give a smaller imaginary one. Positions are those of the molecule and the atoms that hold it, with the vacuum along +z."}, "known_errors": ["This method's transition states missed our check against measurements: r²SCAN+rVV10 put 18 of 19, mostly of small molecules on silicon and metals, lower against the gas than experiments do, and was off by 0.38 eV on average (76% of their mean size, or 3.7 decades in a rate at 250 °C), and rev-vdW-DF2 by 0.30 eV (59%). A second check judged r²SCAN+rVV10's mean errors by pass marks that we fixed beforehand. Its measurements are mostly of small molecules, and its desorptions mostly of weakly bound ones, near 200 K. The 55 free-energy barriers to desorption from metals were 22% off, mostly too high, which passes, but is no better than guessing one value for all (rev-vdW-DF2 was 30% off, mostly too low, and misses). Without Au and Ag r²SCAN+rVV10's error is 32%, which would miss. The 31 on bare oxides and graphite were 18% off, which passes (rev-vdW-DF2 was 29% off, and misses). The 20 prefactors of desorption were 1.5 decades off, mostly too high, which only just passes, but is no better than guessing one value for all. The 16 free-energy barriers to a first reaction on metals were 26% off, mostly too low, which misses (rev-vdW-DF2 was 26% off, mostly too low, and misses). The 14 free-energy barriers to a layer's decomposition on metals were 51% off, mostly too high, which misses, and is no better than guessing one value for all (rev-vdW-DF2 was 50% off, and misses). The worst was four times too high, in a perfect layer that left its fragments no free site, and 3 more layers gave no value. The 10 chances that a precursor reacts at a collision were 4.2 decades off, too high in 8, which misses, and is no better than guessing one value for all (rev-vdW-DF2 was 4.0 decades off, too high in 8, and misses). About half of those references are our estimates from the dose that saturates a face, whereas the calculation is for its best site. The 12 chances that H₂ or CH₄ reacts at a collision with a metal were 1.6 decades off, too high in 12, which passes (rev-vdW-DF2 was 1.0 decades off, too high in 10, and passes). The 43 full layers' densities were 27% off, which misses. On metals the outcome was right for 42 of 43 molecules that react on heating, and 18 of 27 that leave whole, which misses. Another 5 of its slowest cases hadn't ended. No rate was checked for a precursor of Mo, Ru or Hf, on a native oxide, or for any precursor on a layer.", "Outside the rates, energies are electronic ones, extrapolated to no smearing, with no zero-point, thermal or entropy terms and no spin–orbit coupling. They hold for this slab and coverage, and the slab's size wasn't varied for this case.", "The layer is one small, perfect patch, and its neighbours' rearranging adds noise to every energy. A molecule beside a gap, a step or an earlier loss may go much sooner. One that has made further bonds to the face or to its neighbours, which this layer leaves out, may go much later.", "These are calculated steps on ideal slabs, and no forecast of whether or where a film grows, even where the methods agree. A rule that we built on such steps called 22 of 50 published cases of selective deposition rightly (44%), where always saying “no selectivity” gets 25."], "doubts": ["This is one patch of 1.2 nm² of one glass, whose sites differ from each other and from other patches'."], "binding": {"value": {"quantity": "adsorption energy, which is negative where it binds. With its sign turned it's the barrier to desorption, if none lies in the way of adsorption", "eV": {"r²SCAN+rVV10": -0.13, "HSE06-D3(BJ)": -0.15, "optB88-vdW": -0.17, "rev-vdW-DF2": -0.13, "ωB97M-V": -0.15}, "agreement": "The slab's 5 methods with dispersion agree on the sign, and span 0.04 eV, or 31% of r²SCAN+rVV10's value."}, "held_by": "no bond or hydrogen bond, going by distances", "shortest_distances_Å": {"its H to the face's O": 2.48}, "states": {"the surface alone": {"bonded_neighbours_Å": {"O83": "Hf84 2.09, Hf69 2.19, Hf64 2.22", "H95": "O94 0.96"}, "bader_charges_e": {"O83": -1.36, "H95": 0.6}, "gap_eV": {"r²SCAN+rVV10": 4.38, "HSE06-D3(BJ)": 5.4}, "band_edges_from_the_vacuum_eV": {"r²SCAN+rVV10": {"highest_filled": -5.55, "lowest_empty": -1.18}, "HSE06-D3(BJ)": {"highest_filled": -6.24, "lowest_empty": -0.84}}, "dipole_e_Å": 0.6}, "the free molecule": {"bonded_neighbours_Å": {"H142": "H143 0.74", "H143": "H142 0.74"}, "bader_charges_e": {"H142": 0.0, "H143": 0.0}, "homo_lumo_gap_eV": {"r²SCAN+rVV10": 10.91, "HSE06-D3(BJ)": 11.49}}, "the bound molecule": {"bonded_neighbours_Å": {"O83": "Hf84 2.10, Hf69 2.20, Hf64 2.22", "H95": "O94 0.96", "H142": "H143 0.75", "H143": "H142 0.75"}, "bader_charges_e": {"O83": -1.36, "H95": 0.6, "H142": -0.04, "H143": 0.04, "sum over the atoms from the gas": -0.01}, "gap_eV": {"r²SCAN+rVV10": 4.38, "HSE06-D3(BJ)": 5.46}, "dipole_e_Å": 0.6}}, "vibrations": {"method": "r²SCAN+rVV10, harmonic, with imaginary wavenumbers written as negative", "moving_atoms": "H2", "zero_point_energy_less_the_reactants_eV": 0.07, "wavenumbers_per_cm": [4309, 457, 379, 197, 133, 109]}, "positions_Å": "Hf64 2.55 -0.74 14.75; Hf69 -0.61 -2.21 14.75; O83 1.28 -2.18 15.87; Hf84 2.20 -4.00 15.37; O94 3.21 -4.20 17.21; H95 3.22 -3.67 18.01; H142 1.72 -1.82 19.04; H143 1.54 -1.88 18.32"}, "reactions": [{"sort": "the group's replacement by the co-reactant", "equation": "C₃H₉OSi* + H₂ → C₃H₁₀OSi + H*", "reacting_bonds": {"where_the_path's_search_began": "at a Hf atom bonded to six O, for the first molecule that was tried", "bonds_to_form": ["H143–O102", "H142–Hf55"], "bonds_to_break": ["H142–H143"], "bonds_free_to_break_or_stay": ["O102–Hf55"]}, "outcome": "One saddle was found on the path.", "values": [{"quantity": "barrier, from the bound molecule to the highest saddle", "eV": {"r²SCAN+rVV10": 1.65, "HSE06-D3(BJ)": 1.67, "optB88-vdW": 1.75, "rev-vdW-DF2": 1.66, "ωB97M-V": 1.76}, "agreement": "The slab's 5 methods with dispersion span 0.11 eV, or 7% of r²SCAN+rVV10's value."}, {"quantity": "energy of the highest saddle, from the reactants apart", "eV": {"r²SCAN+rVV10": 1.52, "HSE06-D3(BJ)": 1.52, "optB88-vdW": 1.58, "rev-vdW-DF2": 1.53, "ωB97M-V": 1.61}, "agreement": "The slab's 5 methods with dispersion agree on the sign, and span 0.09 eV, or 6% of r²SCAN+rVV10's value."}, {"quantity": "reaction energy with all the products on the surface, from the reactants apart", "eV": {"r²SCAN+rVV10": 1.51, "HSE06-D3(BJ)": 1.49, "optB88-vdW": 1.57, "rev-vdW-DF2": 1.52, "ωB97M-V": 1.58}, "agreement": "The slab's 5 methods with dispersion agree on the sign, and span 0.09 eV, or 6% of r²SCAN+rVV10's value."}, {"quantity": "reaction energy with the by-product in the gas, from the reactants apart", "eV": {"r²SCAN+rVV10": 2.01, "HSE06-D3(BJ)": 1.98, "optB88-vdW": 2.15, "rev-vdW-DF2": 1.93, "ωB97M-V": 1.98}, "agreement": "The slab's 5 methods with dispersion agree on the sign, and span 0.22 eV, or 11% of r²SCAN+rVV10's value."}, {"quantity": "desorption energy of the by-product, which includes the surface's relaxation afterwards, with no barrier searched for", "eV": {"r²SCAN+rVV10": 0.5, "HSE06-D3(BJ)": 0.49, "optB88-vdW": 0.58, "rev-vdW-DF2": 0.42, "ωB97M-V": 0.4}, "agreement": "The slab's 5 methods with dispersion agree on the sign, and span 0.18 eV, or 36% of r²SCAN+rVV10's value."}], "states": [{"state": "the path's start", "is": "a minimum", "energy_eV": -0.11, "lengths_Å": {"H143–O102": 3.34, "H142–Hf55": 3.99, "H142–H143": 0.75, "O102–Hf55": 2.0}, "bonded_neighbours_Å": {"Hf55": "O102 2.00, O70 2.03, O81 2.05, O94 2.17, O97 2.18, O72 2.18", "O102": "Si129 1.64, Hf55 2.00", "H142": "H143 0.75", "H143": "H142 0.75"}, "bader_charges_e": {"Hf55": 2.74, "O102": -1.53, "H142": 0.0, "H143": -0.01, "sum over the atoms from the gas": -0.01}, "gap_eV": {"r²SCAN+rVV10": 4.38, "HSE06-D3(BJ)": 5.46}, "dipole_e_Å": 0.6}, {"state": "the saddle", "is": "a saddle", "energy_eV": 1.52, "lengths_Å": {"H143–O102": 1.11, "H142–Hf55": 2.04, "H142–H143": 1.11, "O102–Hf55": 2.39}, "angles_deg": {"H142–H143–O102": 156, "Hf55–O102–H143": 64, "H143–H142–Hf55": 80, "O102–Hf55–H142": 58}, "imaginary_wavenumber_per_cm": 92, "bonded_neighbours_Å": {"Hf55": "O81 2.00, O70 2.07, O94 2.14, O72 2.16, O97 2.20, O102 2.39, H142 2.04, H143 2.15", "O102": "H143 1.11, Si129 1.67, Hf55 2.39", "H142": "Hf55 2.04", "H143": "O102 1.11, Hf55 2.15"}, "bader_charges_e": {"Hf55": 2.7, "O102": -1.48, "H142": -0.51, "H143": 0.48}, "gap_eV": {"r²SCAN+rVV10": 4.4, "HSE06-D3(BJ)": 5.38}, "dipole_e_Å": 0.68}, {"state": "the path's end", "is": "a minimum", "energy_eV": 1.51, "lengths_Å": {"H143–O102": 1.04, "H142–Hf55": 1.98, "H142–H143": 1.25, "O102–Hf55": 2.58}, "bonded_neighbours_Å": {"Hf55": "H142 1.98, H143 2.27, O81 2.00, O70 2.06, O94 2.14, O72 2.16, O97 2.20, O102 2.58", "O102": "H143 1.04, Si129 1.67, Hf55 2.58", "H142": "Hf55 1.98", "H143": "O102 1.04, Hf55 2.27"}, "bader_charges_e": {"Hf55": 2.67, "O102": -1.48, "H142": -0.54, "H143": 0.53}, "gap_eV": {"r²SCAN+rVV10": 4.4, "HSE06-D3(BJ)": 5.39}, "dipole_e_Å": 0.66, "other_bonds_since_the_reactants": "Hf55–H143 formed"}, {"state": "the surface after the step", "is": "a minimum", "lengths_Å": {"H142–Hf55": 1.92}, "bonded_neighbours_Å": {"Hf55": "H142 1.92, O70 2.01, O81 2.05, O94 2.17, O72 2.17, O97 2.17, O51 2.65", "H142": "Hf55 1.92"}, "bader_charges_e": {"Hf55": 2.64, "H142": -0.61}, "gap_eV": {"r²SCAN+rVV10": 4.35, "HSE06-D3(BJ)": 5.44}, "band_edges_from_the_vacuum_eV": {"r²SCAN+rVV10": {"highest_filled": -5.71, "lowest_empty": -1.36}, "HSE06-D3(BJ)": {"highest_filled": -6.39, "lowest_empty": -0.95}}, "dipole_e_Å": 0.47}, {"state": "the leaving gas", "is": "a molecule of SiC₃H₁₀O", "lengths_Å": {"H143–O102": 0.96}, "bonded_neighbours_Å": {"O102": "H143 0.96, Si129 1.66", "H143": "O102 0.96"}, "bader_charges_e": {"O102": -1.43, "H143": 0.58}, "homo_lumo_gap_eV": {"r²SCAN+rVV10": 6.59, "HSE06-D3(BJ)": 6.98}}], "vibrations_at_its_top": {"method": "r²SCAN+rVV10, harmonic, with imaginary wavenumbers written as negative", "moving_atoms": "C3H11OSi", "zero_point_energy_less_the_reactants_eV": 0.14, "wavenumbers_per_cm": [3124, 3100, 3098, 3096, 3095, 3079, 3023, 3014, 3006, 1837, 1637, 1469, 1461, 1454, 1447, 1444, 1440, 1297, 1277, 1269, 1268, 1068, 955, 855, 854, 810, 786, 762, 753, 686, 678, 665, 606, 393, 333, 290, 240, 215, 210, 205, 181, 162, 137, 120, 80, 66, 39, -52]}, "positions_Å": {"the saddle": "Hf55 4.11 4.93 17.01; O102 3.80 5.04 19.37; Si129 3.56 5.81 20.83; C130 2.65 4.70 22.02; H131 2.51 5.22 22.97; H132 1.67 4.40 21.65; H133 3.22 3.79 22.22; C134 5.25 6.21 21.52; H135 5.84 6.80 20.81; H136 5.82 5.29 21.73; H137 5.18 6.78 22.44; C138 2.62 7.41 20.59; H139 1.63 7.28 20.16; H140 3.18 8.11 19.97; H141 2.48 7.91 21.56; H142 5.51 5.75 18.23; H143 4.77 5.42 19.00", "the surface after the step": "O51 3.89 2.86 14.97; Hf55 4.18 4.78 16.77; O70 5.84 5.34 15.79; O72 5.10 2.95 17.46; O81 3.19 5.25 15.04; O94 2.99 6.54 17.18; O97 2.48 3.49 17.17; H142 4.95 5.52 18.36"}}, {"sort": "the group's removal with the co-reactant", "equation": "C₃H₉Si* + H₂ → C₃H₁₀Si + H*", "reacting_bonds": {"where_the_path's_search_began": "with its hydrogen going to an O atom bonded to one Hf and one Si, for the first molecule that was tried", "bonds_to_form": ["Si129–H142", "H143–O102"], "bonds_to_break": ["H142–H143", "Si129–O102"]}, "outcome": "One saddle was found on the path.", "values": [{"quantity": "barrier, from the bound molecule to the highest saddle", "eV": {"r²SCAN+rVV10": 2.38, "HSE06-D3(BJ)": 2.35, "optB88-vdW": 2.48, "rev-vdW-DF2": 2.41, "ωB97M-V": 2.45}, "agreement": "The slab's 5 methods with dispersion span 0.13 eV, or 5% of r²SCAN+rVV10's value."}, {"quantity": "energy of the highest saddle, from the reactants apart", "eV": {"r²SCAN+rVV10": 2.25, "HSE06-D3(BJ)": 2.2, "optB88-vdW": 2.31, "rev-vdW-DF2": 2.28, "ωB97M-V": 2.3}, "agreement": "The slab's 5 methods with dispersion agree on the sign, and span 0.11 eV, or 5% of r²SCAN+rVV10's value."}, {"quantity": "reaction energy with all the products on the surface, from the reactants apart", "eV": {"r²SCAN+rVV10": 0.8, "HSE06-D3(BJ)": 0.72, "optB88-vdW": 0.78, "rev-vdW-DF2": 0.8, "ωB97M-V": 0.76}, "agreement": "The slab's 5 methods with dispersion agree on the sign, and span 0.08 eV, or 10% of r²SCAN+rVV10's value."}, {"quantity": "reaction energy with the by-product in the gas, from the reactants apart", "eV": {"r²SCAN+rVV10": 1.31, "HSE06-D3(BJ)": 1.32, "optB88-vdW": 1.42, "rev-vdW-DF2": 1.23, "ωB97M-V": 1.34}, "agreement": "The slab's 5 methods with dispersion agree on the sign, and span 0.19 eV, or 15% of r²SCAN+rVV10's value."}, {"quantity": "desorption energy of the by-product, which includes the surface's relaxation afterwards, with no barrier searched for", "eV": {"r²SCAN+rVV10": 0.51, "HSE06-D3(BJ)": 0.6, "optB88-vdW": 0.64, "rev-vdW-DF2": 0.44, "ωB97M-V": 0.58}, "agreement": "The slab's 5 methods with dispersion agree on the sign, and span 0.20 eV, or 39% of r²SCAN+rVV10's value."}], "states": [{"state": "the saddle", "is": "a saddle", "energy_eV": 2.25, "lengths_Å": {"Si129–H142": 1.78, "H143–O102": 1.06, "H142–H143": 1.25, "Si129–O102": 1.84}, "angles_deg": {"H143–H142–Si129": 77, "O102–Si129–H142": 72, "H142–H143–O102": 133, "Si129–O102–H143": 79}, "imaginary_wavenumber_per_cm": 546, "bonded_neighbours_Å": {"O102": "H143 1.06, Si129 1.84, Hf55 2.13", "Si129": "H142 1.78, O102 1.84, C130 1.88, C138 1.88, C134 1.93", "H142": "Si129 1.78", "H143": "O102 1.06"}, "bader_charges_e": {"O102": -1.44, "Si129": 2.96, "H142": -0.63, "H143": 0.53}, "gap_eV": {"r²SCAN+rVV10": 3.64, "HSE06-D3(BJ)": 4.54}, "dipole_e_Å": 0.12, "other_bonds_since_the_reactants": "O51–Hf55 formed"}, {"state": "the path's end", "is": "a minimum", "energy_eV": 0.8, "lengths_Å": {"Si129–H142": 1.49, "H143–O102": 0.96, "H142–H143": 2.4, "Si129–O102": 3.42}, "bonded_neighbours_Å": {"O102": "H143 0.96, Hf55 1.99", "Si129": "H142 1.49, C130 1.87, C134 1.87, C138 1.87", "H142": "Si129 1.49", "H143": "O102 0.96"}, "bader_charges_e": {"O102": -1.26, "Si129": 2.9, "H142": -0.71, "H143": 0.58}, "gap_eV": {"r²SCAN+rVV10": 4.37, "HSE06-D3(BJ)": 5.36}, "dipole_e_Å": 0.61}, {"state": "the surface after the step", "is": "a minimum", "lengths_Å": {"H143–O102": 0.96}, "bonded_neighbours_Å": {"O102": "H143 0.96, Hf55 2.00", "H143": "O102 0.96"}, "bader_charges_e": {"O102": -1.26, "H143": 0.57}, "gap_eV": {"r²SCAN+rVV10": 4.35, "HSE06-D3(BJ)": 5.31}, "band_edges_from_the_vacuum_eV": {"r²SCAN+rVV10": {"highest_filled": -5.52, "lowest_empty": -1.16}, "HSE06-D3(BJ)": {"highest_filled": -6.21, "lowest_empty": -0.89}}, "dipole_e_Å": 0.61}]}], "rates": {"about": "Rates are by transition-state theory, from each named method's energies on r²SCAN+rVV10's structures, with a value for each temperature. The spread is the range of the methods' logarithms. rev-vdW-DF2 and optB88-vdW are close kin, so their agreement shows little. Gases are ideal, with their translation, rigid rotation, symmetry number and spin. Calculated vibrations are r²SCAN+rVV10's harmonic ones, of the whole molecule and of the surface's light atoms that it engages. A small imaginary one counts as real, and any under 50 cm⁻¹ is raised to that. Estimated vibrations come from a rule of ours, which turns a gas's rigid motions into soft vibrations and is fitted to calculated ones, so their prefactors are only typical ones. On 919 calculated states, most of them outside that fit, it misses the free energy's thermal part by 12% on average (about 13-fold in a rate at 280 °C), and by far more with bulky ligands, so it's shifted to match a like calculated state where there is one. Every site is taken to cover 0.2 nm², to match the calculated one, to ignore its neighbours and to trap each molecule that strikes it while it's empty. Desorption follows from that by detailed balance. “At once” marks a constant over kT/h, about 10¹³ s⁻¹, where this theory fails and no spread is given. A reaction's rate is how fast an unreacted site is converted for good, if that were its only reaction. A layer's group that leaves as a molecule counts as lost only once it's in the gas. The rate includes the wait for a molecule, so it can't exceed the collisions, and methods that all reach that limit may still differ on the barrier. Tunnelling, other conformers and a weakly bound molecule's free gliding are left out, so the spread isn't the whole error. These are single steps on an ideal face, and not rates of growth.", "celsius": [150, 250, 350, 450], "gas_pressure_Pa": 10, "log10_collisions_with_a_site_per_second": [5.3, 5.2, 5.2, 5.1], "the_whole_molecule": {"vibrations": "calculated", "entropy_of_adsorption_J_per_mol_K_at_250_C_and_1_bar": -83, "desorption": {"log10_prefactor_per_second_at_250_C": 13.3, "arrhenius_activation_energy_eV_at_250_C": {"r²SCAN+rVV10": 0.03, "rev-vdW-DF2": 0.03, "optB88-vdW": 0.07, "HSE06-D3(BJ)": 0.06, "ωB97M-V": 0.05}, "log10_rate_constant_per_second": {"r²SCAN+rVV10": [12.9, 13.0, 13.0, 13.1], "rev-vdW-DF2": [12.9, 13.0, 13.0, 13.0], "optB88-vdW": [12.5, 12.6, 12.7, 12.8], "HSE06-D3(BJ)": [12.6, 12.7, 12.8, 12.9], "ωB97M-V": [12.7, 12.8, 12.9, 12.9], "spread": [0.4, 0.4, 0.3, 0.3]}}, "log10_share_of_sites_taken_if_it_did_not_react": {"r²SCAN+rVV10": [-7.7, -7.8, -7.9, -7.9], "rev-vdW-DF2": [-7.6, -7.8, -7.9, -7.9], "optB88-vdW": [-7.2, -7.4, -7.6, -7.7], "HSE06-D3(BJ)": [-7.3, -7.5, -7.7, -7.7], "ωB97M-V": [-7.4, -7.6, -7.7, -7.8], "spread": [0.5, 0.4, 0.3, 0.2]}}, "reactions": [{"equation": "C₃H₉OSi* + H₂ → C₃H₁₀OSi + H*", "vibrations": "calculated", "over_its_transition_state_from_the_bound_molecule": {"log10_prefactor_per_second_at_250_C": 10.3, "arrhenius_activation_energy_eV_at_250_C": {"r²SCAN+rVV10": 1.63, "rev-vdW-DF2": 1.64, "optB88-vdW": 1.73, "HSE06-D3(BJ)": 1.66, "ωB97M-V": 1.74}, "log10_rate_constant_per_second": {"r²SCAN+rVV10": [-9.2, -5.4, -2.9, -1.1], "rev-vdW-DF2": [-9.3, -5.6, -3.0, -1.2], "optB88-vdW": [-10.4, -6.4, -3.7, -1.8], "HSE06-D3(BJ)": [-9.5, -5.7, -3.1, -1.3], "ωB97M-V": [-10.5, -6.5, -3.9, -1.9], "spread": [1.3, 1.1, 1.0, 0.8]}}, "log10_reverse_rate_constant_per_second": {"r²SCAN+rVV10": [12.4, 12.4, 12.3, 12.3], "rev-vdW-DF2": [12.3, 12.3, 12.2, 12.2], "optB88-vdW": [12.4, 12.3, 12.3, 12.2], "HSE06-D3(BJ)": [12.1, 12.1, 12.1, 12.1], "ωB97M-V": [12.1, 12.1, 12.1, 12.1], "spread": [0.3, 0.3, 0.2, 0.2]}, "desorption_of_its_by_product": {"log10_rate_constant_per_second": {"r²SCAN+rVV10": ["at once", "at once", "at once", "at once"], "rev-vdW-DF2": ["at once", "at once", "at once", "at once"], "optB88-vdW": [11.9, "at once", "at once", "at once"], "HSE06-D3(BJ)": ["at once", "at once", "at once", "at once"], "ωB97M-V": ["at once", "at once", "at once", "at once"]}}, "log10_chance_that_a_colliding_molecule_reacts_before_it_leaves": {"r²SCAN+rVV10": [-22.2, -18.4, -16.0, -14.2], "rev-vdW-DF2": [-22.2, -18.6, -16.1, -14.3], "optB88-vdW": [-23.4, -19.1, -16.5, -14.6], "HSE06-D3(BJ)": [-22.1, -18.4, -16.0, -14.2], "ωB97M-V": [-23.2, -19.3, -16.7, -14.8], "spread": [1.3, 0.9, 0.7, 0.6]}, "log10_rate_per_site_per_second_if_it_were_the_only_reaction": {"r²SCAN+rVV10": [-16.9, -13.2, -10.8, -9.0], "rev-vdW-DF2": [-17.0, -13.3, -10.9, -9.1], "optB88-vdW": [-18.1, -13.9, -11.3, -9.5], "HSE06-D3(BJ)": [-16.9, -13.2, -10.8, -9.0], "ωB97M-V": [-17.9, -14.1, -11.6, -9.7], "spread": [1.2, 0.9, 0.8, 0.7]}}, {"equation": "C₃H₉Si* + H₂ → C₃H₁₀Si + H*", "vibrations": "calculated and estimated", "over_its_transition_state_from_the_bound_molecule": {"log10_prefactor_per_second_at_250_C": 10.3, "log10_rate_constant_per_second": {"r²SCAN+rVV10": [-18.5, -13.0, -9.3, -6.6], "rev-vdW-DF2": [-18.9, -13.3, -9.5, -6.8], "optB88-vdW": [-19.7, -14.0, -10.1, -7.3], "HSE06-D3(BJ)": [-18.2, -12.8, -9.1, -6.4], "ωB97M-V": [-19.3, -13.6, -9.8, -7.1], "spread": [1.5, 1.2, 1.0, 0.9]}}, "log10_rate_per_site_per_second_if_it_were_the_only_reaction": {"r²SCAN+rVV10": [-26.2, -20.8, -17.1, -14.5], "rev-vdW-DF2": [-26.5, -21.1, -17.4, -14.7], "optB88-vdW": [-26.9, -21.4, -17.6, -14.9], "HSE06-D3(BJ)": [-25.6, -20.3, -16.7, -14.2], "ωB97M-V": [-26.7, -21.2, -17.5, -14.8], "spread": [1.3, 1.1, 0.9, 0.7]}}]}, "run_times": ["r²SCAN+rVV10 relaxation, with the learned potential PET-MAD choosing the steps, 9 runs (128 to 143 atoms): 79 to 141 s each on 16 vCPUs (AMD EPYC).", "r²SCAN+rVV10 single point, with a search for lower electronic states, 15 runs (128 to 143 atoms): 131 to 235 s each on 16 vCPUs (AMD EPYC).", "r²SCAN+rVV10 relaxation of a molecule in the DFT code, with the learned potential PET-MAD choosing the steps, 3 runs (2 to 15 atoms): 13 to 31 s each on 8 vCPUs (AMD EPYC).", "r²SCAN+rVV10 single point of a molecule in the DFT code, with a search for lower electronic states, 3 runs (2 to 15 atoms): 18 to 33 s each on 8 vCPUs (AMD EPYC).", "search for the step's paths with the learned potential PET-MAD and D3(BJ), 2 runs (143 atoms): 3,429 to 5,428 s each on 32 vCPUs (AMD EPYC).", "r²SCAN+rVV10 search for saddles and their ends in the DFT code, with the learned potential PET-MAD choosing the steps, 2 runs (143 atoms): 1,002 to 1,045 s each on 16 vCPUs (AMD EPYC).", "anneals by molecular dynamics, and relaxations with a learned potential, and not DFT, 2 runs (128 to 129 atoms): 22 to 31 s each on one shared H100.", "rev-vdW-DF2 single point of a molecule in the DFT code, with a search for lower electronic states, 3 runs (2 to 15 atoms): 10 to 39 s each on 8 vCPUs (AMD EPYC).", "optB88-vdW single point of a molecule in the DFT code, with a search for lower electronic states, 3 runs (2 to 15 atoms): 10 to 37 s each on 8 vCPUs (AMD EPYC, Intel Xeon).", "HSE06-D3(BJ) single point of a molecule in the DFT code, with a search for lower electronic states, 3 runs (2 to 15 atoms): 9 to 53 s each on 8 vCPUs (AMD EPYC, Intel Xeon).", "ωB97M-V single point of a molecule in the DFT code, with a search for lower electronic states, 3 runs (2 to 15 atoms): 25 to 133 s each on 8 vCPUs (AMD EPYC, Intel Xeon).", "rev-vdW-DF2 single point, with a search for lower electronic states (141 atoms): 77 s on 16 vCPUs (AMD EPYC).", "optB88-vdW single point, with a search for lower electronic states (141 atoms): 107 s on 16 vCPUs (AMD EPYC).", "HSE06-D3(BJ) single point, with a search for lower electronic states (141 atoms): 26 s on one H200.", "ωB97M-V single point, with a search for lower electronic states (141 atoms): 49 s on one H200.", "rev-vdW-DF2 single points on 4 structures in the DFT code, with a search for lower electronic states, 2 runs (143 atoms): 285 to 451 s each on 16 vCPUs (AMD EPYC).", "optB88-vdW single points on 4 structures in the DFT code, with a search for lower electronic states, 2 runs (143 atoms): 359 to 412 s each on 16 vCPUs (AMD EPYC).", "HSE06-D3(BJ) single points on 4 structures in the DFT code, with a search for lower electronic states, 2 runs (143 atoms): 86 to 104 s each on one H200.", "ωB97M-V single points on 4 structures in the DFT code, with a search for lower electronic states, 2 runs (143 atoms): 178 to 184 s each on one H200.", "r²SCAN+rVV10 force constants by finite differences in the DFT code, 7 runs (128 to 143 atoms): 104 to 1,642 s each on 16 vCPUs (AMD EPYC).", "r²SCAN+rVV10 force constants by finite differences in the DFT code, 2 runs (2 to 15 atoms): 25 to 541 s each on 8 vCPUs (AMD EPYC)."]}